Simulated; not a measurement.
{"formula": "Yb5CuSn3", "space_group": "P6_3/mcm", "property": "relaxed structure and formation energy", "method": {"name": "r²SCAN", "program": "our DFT code", "known_error": "On alloys and other crystals with few anions or none in our tests, it missed measured formation enthalpies by 0.05 eV per atom and volumes by 1.5% on average. Its competing phases and elements may have used any of our builds. Put on one zero, their energies agreed within 0.13 meV per atom in nine of ten, but about one magnetic run in fifty ended in another state."}, "notes": ["A learned potential took the relaxation's first steps, and DFT finished it. No distortion of lower symmetry was looked for, except any that an order of spins or orbitals brings, so the crystal may be unstable against one.", "The hull is built from a list of measured and predicted phases of these elements, in the same method. Most of those were relaxed by a learned potential and then loosely by DFT, which in a few left the potential's cell as it was.", "In our tests the cohesive energies of 22 transition metals missed by 0.4 eV per atom on average, and a compound carries its elements' errors in proportion.", "The states at the Fermi level are averaged over about 0.1 eV.", "A label such as Yb1 counts that element's sites, in the structure's order.", "The formation energy is relative to fcc Yb, fcc Cu and grey Sn.", "Our list of phases has no other structure of this formula, so none was compared.", "r²SCAN binds trivalent Yb too weakly, by about 0.6 eV for each Yb atom beyond its usual error, and divalent YbCl₂ by 0.4, in our tests against measurement. It also puts Yb's filled 4f levels too high, which narrows the gap of a compound of divalent Yb or closes it. r²SCAN puts grey tin, the reference for Sn, about 0.1 eV per atom too far below white tin, the metal (against the real difference in Mehl et al., arXiv:2010.07168). So a metal's formation energy can be about 0.1 eV too high for each Sn atom, as our fit to measured intermetallics also finds, with a wide scatter. That changes its energy above the hull only where elemental Sn is a competing phase."], "caution": "Some of these results are doubtful; see the notes after them.", "values": {"formation_energy_eV_per_atom": -0.632, "energy_above_hull_meV_per_atom": 43, "cohesive_energy_eV_per_atom": 3.28, "band_gap_eV": 0.0, "states_at_fermi_level_per_eV_per_atom": 2.16, "unenhanced_sommerfeld_coefficient_mJ_per_K2_per_mol_of_atoms": 5.1, "density_g_per_cm3": 8.88, "volume_Å3_per_atom": 26.69, "magnetic_order": "antiferromagnetic", "kind_of_order_is_decided_in_this_method": false, "net_moment_μB_per_formula_unit": 0.0, "formation_energy_with_spin_orbit_eV_per_atom": -0.66, "band_gap_with_spin_orbit_eV": 0.0, "states_at_fermi_level_with_spin_orbit_per_eV_per_atom": null, "dimensions_of_bonding": 3, "is_polar": false, "nearest_neighbours_Å": {"Yb–Cu": 2.87, "Yb–Sn": 3.16}, "neighbours": {"Yb1": "6 Sn at 3.26 Å and 8 Yb (2 at 3.32 and 6 at 3.83 Å)", "Yb2": "2 Cu at 2.87 Å (71° apart), 5 Sn (2 at 3.16, 1 at 3.19 and 2 at 3.55 Å) and 4 Yb at 3.83 Å", "Cu": "6 Yb at 2.87 Å and 2 Cu at 3.32 Å", "Sn": "9 Yb at 3.16 to 3.55 Å"}, "shortest_distances_of_other_pairs_Å": {"Sn–Sn": 3.85, "Cu–Sn": 3.96}, "lowest_mixture_of_other_formulas": [{"formula": "Yb2Sn", "space_group": "P6_3/mmc", "share_of_atoms": 0.467, "formation_energy_eV_per_atom": -0.73, "structure_is_from": "the Materials Project"}, {"formula": "Yb5Sn4", "space_group": "Pnma", "share_of_atoms": 0.4, "formation_energy_eV_per_atom": -0.779, "structure_is_from": "the Materials Project"}, {"formula": "YbCu5", "space_group": "P6/mmm", "share_of_atoms": 0.133, "formation_energy_eV_per_atom": -0.168, "structure_is_from": "the Materials Project"}], "energy_above_that_mixture_meV_per_atom": 43}, "structure": {"cell": {"a": 9.136, "c": 6.646}, "sites": [["Yb", "4d", "1/3", "2/3", 0], ["Yb", "6g", 0.2568, 0, 0.25], ["Cu", "2b", 0, 0, 0], ["Sn", "6g", 0.606, 0, 0.25]], "relaxed_in": "r²SCAN", "before_relaxation": {"source": "a calculated one from the Materials Project", "space_group": "P6_3/mcm", "cell": {"a": 9.392, "c": 6.542}, "sites": [["Yb", "4d", "1/3", "2/3", 0], ["Yb", "6g", 0.2559, 0, 0.25], ["Cu", "2b", 0, 0, 0], ["Sn", "6g", 0.5968, 0, 0.25]]}}, "notes_on_the_results": {"notes": ["The values with spin–orbit coupling rest on a further run, with no atom moved and the spins started along c. All the others leave it out. In our tests on six compounds, our DFT code and VASP differed by 0.01 eV per atom on average in the coupling's effect on the formation energy. The states vary steeply with energy near the Fermi level, so their average can be far from the density at that level itself.", "The relaxed crystal is itself among the listed phases, one from the Materials Project, and the Materials Project or the COD lists a sample in its space group.", "The magnetic order is undecided, since the lowest states are too close to rank with confidence. DFT often gives a metal weak moments that the real one lacks, so this one's may not be real.", "Spin–orbit coupling takes its largest spin moment from 0.26 to 0.18 μB."]}, "run_times": {"relaxation_and_ground_state": ["Our DFT code, r²SCAN single point, with its SCF unconverged (18 atoms, 36 k-points, spin-polarised): 9.2 min on 4 vCPUs (Intel Xeon).", "Our DFT code, r²SCAN single point, with its SCF unconverged, 6 runs (18 atoms, 96 k-points, spin-polarised, light settings): 6.6 to 31 min each on 16 vCPUs, summing to 79 min.", "Our DFT code, r²SCAN single point, 19 runs (18 atoms, spin-polarised): from 32 s to 46 min (both of those: 96 k-points, light settings) on 16 vCPUs, summing to 4.7 h.", "Our DFT code, r²SCAN single point, 9 runs (18 atoms, spin-polarised): from 18 min (288 k-points) to 48 min (96 k-points, light settings) on 32 vCPUs (Intel Xeon), summing to 4.2 h.", "Our DFT code, r²SCAN relaxation, with its SCF unconverged (18 atoms, 96 k-points, spin-polarised): 4.3 min on 16 vCPUs (Intel Xeon).", "Our DFT code, r²SCAN relaxation (18 atoms, 96 k-points, spin-polarised, 5 steps): 37 min on 16 vCPUs (Intel Xeon).", "Our DFT code, r²SCAN single point (18 atoms, 96 k-points, light settings): 30 s on 4 vCPUs (Intel Xeon).", "Our DFT code, r²SCAN single point, 28 runs: from 13 s (18 atoms, 96 k-points, spin-polarised, light settings) to 8.4 min (36 atoms, 144 k-points, spin-polarised) on 16 vCPUs, summing to 40 min.", "Our DFT code, r²SCAN single point with band energies, 2 runs (36 atoms, 144 k-points, bands at 66 k-points, spin-polarised): 11 to 12 min each on 16 vCPUs (Intel Xeon).", "Our DFT code, r²SCAN single point with density of states (36 atoms, 32 k-points, 256-point k-mesh for the density of states, spin-polarised): 12 min on 16 vCPUs (Intel Xeon).", "Our DFT code, r²SCAN+SOC single point with density of states (36 atoms, 32 k-points, 256-point k-mesh for the density of states): 42 min on 16 vCPUs (Intel Xeon).", "Together these used 274 vCPU-hours."]}}